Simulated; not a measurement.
{"formula": "Fe6CoRu", "space_group": "R-3m", "property": "electric field gradients and quadrupole couplings", "method": {"name": "r²SCAN", "program": "dft", "known_error": "In our tests on 74 crystals, none a known magnet or with a U, 83 quadrupole couplings lay typically 10% from the measured ones, but small ones can be far off, and in four salts with nearly degenerate d orbitals Fe's Mössbauer splittings were mostly 1.6 to 3 times too large."}, "notes": ["The gradients are for atoms at rest. Vzz is the tensor's principal value of largest size. A coupling is the size of eQVzz/h, for the isotope's tabulated quadrupole moment Q (Stone, IAEA, INDC(NDS)-0833, 2021). A site's number counts its element's sites in the structure's order.", "The gradients are those of the magnetic state, whose order, uneven filling of the orbitals or slight distortion can give a site a gradient or an asymmetry that the structure's symmetry forbids. Where it makes a site's atoms differ, the largest is given. An NQR line leaves out the hyperfine field of that order, which would split it.", "The remaining notes are on the crystal's structure and ground state.", "r²SCAN puts the magnetic metals Cr, Fe and Co too low in energy beside many of their compounds, so one that has been made can seem unstable, most of all where that element is among its competing phases.", "r²SCAN can give a metal moments that are too large, or that the real one lacks, and can choose the wrong order."], "caution": "Some of these results are doubtful; see the notes after them.", "structure": {"cell": {"a": 4.088, "c": 19.902}, "sites": [["Fe", "6c", 0, 0, 0.1225], ["Fe", "6c", 0, 0, 0.2499], ["Fe", "6c", 0, 0, 0.3727], ["Co", "3a", 0, 0, 0], ["Ru", "3b", 0, 0, 0.5]], "relaxed_in": "r²SCAN", "starting_structure": "a calculated one from the Alexandria database"}, "values": {"sites": {"Fe1": {"Vzz_1e21_V_per_m2": 1.1, "asymmetry": 0.0}, "Fe2": {"Vzz_1e21_V_per_m2": 0.04, "asymmetry": 0.0}, "Fe3": {"Vzz_1e21_V_per_m2": -1.02, "asymmetry": 0.0}, "Co": {"Vzz_1e21_V_per_m2": 0.04}, "Ru": {"Vzz_1e21_V_per_m2": -0.28, "asymmetry": 0.0, "isotope": "101Ru", "quadrupole_coupling_size_MHz": 3.1, "highest_NQR_line_MHz": 0.93}}}, "ground_state": {"method": "r²SCAN", "program": "dft", "energy_above_hull_meV_per_atom": 34, "magnetic_order": "ferromagnetic"}, "notes_on_the_results": {"notes": ["By Löwdin's projections, Co's d orbitals hold 7.75 electrons, and dxy + dx²−y² − (dxz + dyz)/2 − dz² is 0.00, with z along the axis of Vzz. These counts move charge from anions to cations, so they compare only between sites with like neighbours, and to about 0.03 electron. A positive imbalance makes Vzz more positive, but uneven p orbitals, which aren't counted, often outweigh it.", "At Fe1, Fe2, Fe3 and Ru, a coarser mesh of k-points may change the gradient by up to a quarter, or by 0.04 × 10²¹ V/m² where it is small.", "At Co the asymmetry comes out as 0.00, with Vzz along c (towards a neighbouring Fe), and 59Co's coupling and highest NQR line as 0.374 and 0.08 MHz. Only Vzz is given as a value, and it shows only that the gradient is near zero, since in a metal so small a one may be mostly the k-mesh's noise.", "The remaining notes are on the crystal's structure and ground state.", "The ground state leaves out spin–orbit coupling, which is strong on Ru, and can change or remove the moments, and with them the order and any gap."]}, "run_times": {"this_property": ["r²SCAN single point with electric field gradients, 2 runs (8 atoms, spin-polarised): 49 s (2,048 k-points) and 72 s (4,000 k-points) on 16 vCPUs (AMD EPYC).", "r²SCAN single point (8 atoms, 864 k-points, spin-polarised): 57 s on 4 vCPUs (AMD EPYC).", "Together these used 36 vCPU-minutes."]}}